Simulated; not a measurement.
{"formula": "BaCu2Se2", "space_group": "Pnma", "property": "vacancy", "of": {"defect": "Se vacancy", "site": ["Se", "4c", 0.341, 0.25, 0.4608], "ends_as": "Cu on Se's site beside a vacancy of Cu", "charge": 0}, "method": {"name": "r²SCAN supercell, relaxed in a fixed cell", "program": "dft", "known_error": "In 25 pure metals the vacancy's energy was 0.3 eV from the measured one on average and up to 1.1 eV off, and five vacancies other than O's in compounds with a gap were 0.2 to 1.1 eV too low; no alloy or metallic compound was checked, and of magnetic compounds only two oxides, whose O vacancies were 0.3 and 0.9 eV too high."}, "notes": ["It is in a supercell of 60 atoms that repeats every 10.5 Å.", "In the compound the chemical potential of Se is at most its element's, and wherever it is lower, the vacancy costs less by as much.", "Only the neutral defect was calculated, though in a crystal with a gap a charged one may cost less.", "An element's sites are numbered in the order in which the structure lists them.", "The remaining notes are on the crystal's structure and ground state.", "r²SCAN puts Cu's and Ag's filled d levels too high, so such a compound's gap is typically 0.6 to 1.1 eV too narrow, and can close."], "values": {"formation_energy_with_its_atom_put_in_its_element_eV": 3.1, "the_same_with_no_atom_moved_eV": 4.33, "element_as": "trigonal Se (space group P3_121)", "change_of_net_moment_muB": 0.0}, "structure": {"cell": {"a": 9.576, "b": 4.198, "c": 10.783}, "sites": [["Ba", "4c", 0.2414, 0.25, 0.1772], ["Cu", "4c", 0.0555, 0.25, 0.8885], ["Cu", "4c", 0.0783, 0.25, 0.4572], ["Se", "4c", 0.341, 0.25, 0.4608], ["Se", "4c", 0.4788, 0.25, 0.8309]], "relaxed_in": "r²SCAN", "starting_structure": "a measured one from the Crystallography Open Database"}, "ground_state": {"method": "r²SCAN", "program": "dft", "energy_above_hull_meV_per_atom": 1, "magnetic_order": "none"}, "notes_on_the_results": {"notes": ["Of the sites that DFT relaxed, the cheapest is Se1.", "Relaxing moves the nearest atoms: 4 Cu by between 2.34 Å inwards and 0.04 Å outwards. One Cu atom moves into the empty site and leaves its own, so the defect is an antisite beside a vacancy of Cu. The distances that shorten by 0.4 Å or more, to under 3.6 Å, are 2 Cu–Cu from 4.18 to 2.43 Å, 1 Cu–Cu from 3.36 to 2.45 Å and 1 Ba–Cu from 5.52 to 3.25 Å.", "The crystal's gap in r²SCAN is 0.99 eV, and the vacancy leaves no level deep in it, and no free electrons or holes. Its filled levels lie in the valence band or near it, so any electrons that it frees lie that low, which doesn't rule out a deep donor.", "A learned potential (PET-OMat) gave DFT its first guesses. It also pushed the atoms around this vacancy to look for other minima, and the lowest that it reached in that way led DFT to the form that counts. Such a search can miss a still lower one. Also relaxed: Se2 from a pushed guess, 0.11 eV higher (its largest move is Cu's 2.69 Å and its shortest new contact is Cu–Cu at 2.44 Å); Se1 from its first guess, 0.25 eV higher (its largest move is Cu's 1.15 Å and its shortest new contact is Cu–Cu at 2.40 Å); Se2 from its first guess, 0.45 eV higher (its largest move is Cu's 1.78 Å and its shortest new contact is Cu–Cu at 2.43 Å); Se2 from the undistorted crystal, 0.67 eV higher.", "The remaining notes are on the crystal's structure and ground state.", "An estimate puts this formula's other structure higher. It rests on a stored DFT result in the DFT code's r²SCAN+D3, shifted by a fit to the scale of the DFT code's r²SCAN. Only the shift depends on a structure that a learned potential relaxed."]}, "run_times": {"this_property": ["The learned potential PET-OMat, relaxations of a supercell with a vacancy (59 atoms, 2 defect positions): 50 s on 16 vCPUs (Intel Xeon).", "r²SCAN relaxation in a fixed cell, 7 runs (8 k-points): from 27 s (60 atoms, 4 steps) to 2.0 min (59 atoms, 8 steps) on 16 vCPUs, summing to 8.0 min.", "r²SCAN single point, 16 runs (59 atoms): from 38 s (8 k-points) to 3.1 min (36 k-points) on 16 vCPUs, summing to 21 min.", "r²SCAN single point, 2 runs (20 atoms): 13 s (24 k-points) and 45 s (108 k-points) on 4 vCPUs (AMD EPYC).", "Together these used 8.0 vCPU-hours.", "Its runs, timed or not, include those on the perfect crystal, but not any shared ones behind its element's energy."]}}